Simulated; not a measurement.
{"material": "amorphous Si₇₆N₂₄ at 2.615 g/cm³", "family": "covalent amorphous films", "design": {"base": "Si", "second": "N", "second_percent": 24, "third": null, "third_percent": 0, "fourth": null, "fourth_percent": 0, "packing": 103}, "nominal_atomic_percent": {"N": 24.0, "Si": 76.0}, "method": "One cell of this glass, which learned potentials quenched from the melt and DFT then relaxed. One cell's values scatter about the glass's. Springs hindered gas molecules from forming while it was hot, and where there is Si they also hinder any O from bonding to C or H. The density is an input. So fast a quench leaves far more dangling bonds than a real film has, and the composition may really crystallise or unmix. VASP then calculated the cells in r²SCAN+rVV10 at one k-point, without spin. A cell counts as relaxed if no force is over 0.15 eV/Å. A learned potential proposes how the ions follow a strain or a field, and directions in which it slides are pinned. That can leave one cell's modulus a fifth too high. The moduli are Voigt's averages, an upper bound. Neighbours are counted within 0.4 Å of the sum of their covalent radii but not across four-membered rings, and their means are over the atoms other than hydrogen. The mean bond length averages each kind of bond's median, and leaves out bonds to hydrogen. The formation energy is from the elements' crystals and molecules, whose runs had their own cutoff and k-meshes, with no correction. The electrons' responses are plain r²SCAN's. The spectrum is of independent electrons on a finer mesh, with the empty bands raised by HSE06's shift. The index is at 633 nm, from ε∞ in a finite field, with that spectrum's dispersion. A defect's absorption can pull a cell's index below √ε∞.", "check_against_measurements": {"summary": "Against measurements on deposited films, at their measured densities, this method's mean error, and its root-mean-square error in a change, were: Young's modulus 15% high and 31% (9 cases, and 4 with no value); index 31% high and 76% (10 cases, and 7 with no value); dielectric constant κ 4% low and 23% (13 cases, and 1 with no value). Over amorphous materials of all sorts, they were 1% high and 2% for 50 bond lengths, and 1% high and 13% for 53 coordination numbers. The index did no better than predicting no change. No formation energy or thermal conductivity was compared.", "properties": {"Young's modulus": {"bar": "missed, with an error in a change of 31%, against a bar of 22% and 143% for predicting no change", "least_change_taken_as_resolved": "37%"}, "dielectric constant κ": {"bar": "missed, with an error in a change of 23%, against a bar of 15% and 40% for predicting no change", "least_change_taken_as_resolved": "27%"}, "mean bond length": {"bar": "missed, with an error in a change of 2.7% among films, against a bar of 2% and 22% for predicting no change", "least_change_taken_as_resolved": "4%"}, "mean coordination number": {"bar": "missed, with an error in a change of 13% (15% among films), against a bar of 10% and 69% for predicting no change", "least_change_taken_as_resolved": "17%"}}, "failed": {"refractive index": "an error in a change of 76%, against a bar of 3.5% and 18% for predicting no change"}}, "atoms_in_the_cell": {"N": 24, "Si": 76}, "density_g_per_cm3": 2.615, "youngs_modulus_gpa": 159.486, "mean_coordination": 3.76, "mean_bond_length_angstrom": 2.122, "formation_energy_ev_per_atom": -0.235, "pressure_gpa": 1.259, "bulk_modulus_gpa": 103.511, "shear_modulus_gpa": 64.143, "failures": [], "structure_from_the_learned_potential": {"cubic_cell_side_angstrom": 11.62, "positions_angstrom": {"N": [[5.421, 5.569, 1.17], [9.413, 6.255, 4.303], [8.293, 5.718, 1.453], [3.566, 11.592, 10.195], [7.396, 4.709, 10.684], [11.168, 5.699, 0.809], [9.714, 3.48, 0.19], [3.154, 10.115, 7.811], [6.608, 7.357, 11.159], [6.71, 5.538, 3.831], [1.057, 6.678, 10.241], [2.913, 5.027, 8.785], [11.038, 4.316, 5.488], [9.879, 4.064, 2.863], [3.707, 7.147, 11.233], [2.453, 5.26, 1.411], [2.193, 9.249, 10.38], [9.334, 6.775, 7.27], [1.418, 7.763, 1.178], [0.352, 5.64, 7.734], [5.055, 9.287, 9.892], [0.472, 5.899, 3.374], [10.072, 5.34, 9.774], [2.778, 7.198, 7.752]], "Si": [[11.041, 6.379, 10.813], [3.768, 0.052, 0.351], [2.092, 7.749, 11.179], [8.616, 2.852, 3.271], [9.773, 4.767, 1.308], [8.244, 2.084, 9.214], [1.55, 11.189, 1.198], [6.638, 3.987, 9.256], [2.03, 0.746, 9.74], [6.022, 0.466, 3.847], [5.477, 1.663, 0.268], [3.533, 9.992, 9.572], [2.507, 3.496, 1.68], [4.214, 11.405, 6.889], [4.569, 8.334, 5.29], [8.496, 9.162, 5.011], [0.967, 6.147, 1.728], [4.868, 2.624, 9.723], [10.652, 5.086, 4.009], [1.648, 6.206, 8.695], [9.071, 11.383, 4.9], [4.267, 4.088, 5.639], [9.787, 9.329, 1.686], [10.254, 5.476, 8.045], [9.961, 3.567, 6.707], [2.108, 1.573, 4.666], [11.334, 1.859, 7.611], [9.786, 7.357, 5.66], [5.092, 8.184, 11.256], [0.96, 10.503, 10.681], [2.751, 8.622, 6.757], [8.983, 4.041, 10.364], [1.598, 11.176, 7.575], [10.335, 1.057, 9.596], [7.774, 8.232, 10.147], [9.507, 0.761, 2.832], [6.499, 4.74, 5.413], [3.83, 11.577, 4.541], [0.919, 2.778, 3.145], [6.699, 10.45, 2.314], [7.931, 8.604, 2.884], [4.786, 9.764, 1.343], [7.25, 0.829, 5.823], [1.851, 2.622, 6.783], [11.354, 9.745, 7.613], [4.267, 3.25, 3.303], [0.395, 8.32, 5.665], [11.578, 1.142, 1.883], [11.546, 9.599, 3.685], [10.757, 11.612, 6.381], [4.011, 2.105, 7.512], [10.509, 10.211, 9.742], [10.992, 2.287, 11.542], [3.699, 9.486, 3.398], [7.783, 7.351, 7.916], [5.248, 5.307, 2.889], [3.282, 4.16, 10.223], [1.656, 9.105, 2.306], [3.839, 6.307, 4.471], [9.866, 8.429, 11.128], [8.024, 2.998, 5.553], [6.949, 5.83, 0.315], [8.499, 11.251, 1.106], [0.999, 11.21, 5.107], [6.672, 8.828, 6.379], [6.413, 10.9, 7.402], [7.308, 0.581, 10.886], [3.828, 5.596, 0.367], [8.074, 6.338, 3.143], [6.587, 10.232, 9.675], [1.525, 6.36, 4.717], [6.278, 2.367, 2.457], [3.89, 5.795, 7.565], [0.911, 4.76, 6.29], [1.679, 2.719, 11.077], [6.27, 5.631, 7.605]]}}, "structure_relaxed_by_dft": {"cubic_cell_side_angstrom": 11.62, "positions_angstrom": {"N": [[5.393, 5.561, 1.122], [9.297, 6.171, 4.248], [8.264, 5.664, 1.408], [3.679, 11.575, 10.387], [7.375, 4.686, 10.624], [11.151, 5.723, 0.801], [9.73, 3.471, 0.169], [3.39, 10.091, 7.9], [6.629, 7.359, 11.184], [6.657, 5.503, 3.776], [1.048, 6.719, 10.217], [2.873, 5.007, 8.786], [10.973, 4.399, 5.513], [9.869, 4.046, 2.84], [3.713, 7.191, 11.224], [2.434, 5.323, 1.417], [2.225, 9.29, 10.347], [9.239, 6.718, 7.257], [1.419, 7.802, 1.146], [0.32, 5.631, 7.724], [5.144, 9.317, 9.987], [0.421, 5.988, 3.37], [10.062, 5.353, 9.764], [2.746, 7.156, 7.687]], "Si": [[11.032, 6.409, 10.806], [3.821, 0.016, 0.529], [2.092, 7.789, 11.147], [8.613, 2.849, 3.281], [9.771, 4.754, 1.295], [8.262, 2.069, 9.237], [1.519, 11.224, 1.179], [6.617, 3.904, 9.217], [2.23, 0.873, 9.882], [6.112, 0.429, 3.88], [5.516, 1.643, 0.371], [3.63, 10.026, 9.657], [2.477, 3.544, 1.695], [4.303, 11.438, 7.019], [4.591, 8.366, 5.277], [8.413, 9.109, 4.977], [0.949, 6.191, 1.722], [4.842, 2.619, 9.865], [10.626, 5.086, 3.986], [1.619, 6.205, 8.677], [9.196, 11.276, 4.889], [4.141, 4.32, 5.48], [9.795, 9.332, 1.701], [10.22, 5.458, 8.027], [9.942, 3.549, 6.693], [2.221, 1.588, 4.601], [11.377, 1.824, 7.505], [9.602, 7.244, 5.605], [5.119, 8.195, 11.325], [1.031, 10.59, 10.585], [2.911, 8.656, 6.845], [8.99, 4.042, 10.351], [1.709, 10.732, 7.153], [10.392, 1.073, 9.524], [7.799, 8.208, 10.154], [9.544, 0.769, 2.859], [6.436, 4.723, 5.367], [3.958, 0.002, 4.633], [0.928, 2.861, 3.233], [6.75, 10.444, 2.326], [7.913, 8.552, 2.831], [4.813, 9.725, 1.448], [7.402, 0.775, 5.825], [1.868, 2.663, 6.678], [11.393, 9.517, 7.547], [4.247, 3.261, 3.203], [0.053, 8.147, 5.546], [0.0, 1.201, 1.944], [11.499, 9.519, 3.598], [10.884, 11.491, 6.388], [3.454, 1.723, 8.1], [10.582, 10.216, 9.665], [11.002, 2.269, 11.552], [3.684, 9.558, 3.468], [7.706, 7.313, 7.93], [5.181, 5.331, 2.844], [3.241, 4.179, 10.249], [1.66, 9.137, 2.279], [3.804, 6.4, 4.363], [9.903, 8.468, 11.112], [7.995, 3.0, 5.559], [6.927, 5.795, 0.273], [8.544, 11.273, 1.135], [0.987, 11.256, 4.878], [6.639, 8.866, 6.406], [6.511, 10.946, 7.46], [7.351, 0.589, 10.94], [3.792, 5.627, 0.336], [8.01, 6.289, 3.075], [6.67, 10.241, 9.727], [1.492, 6.442, 4.713], [6.309, 2.347, 2.514], [3.846, 5.715, 7.538], [0.875, 4.803, 6.251], [1.691, 2.766, 11.194], [6.215, 5.585, 7.572]]}}, "run_times": ["melt and quenches on learned NEPs in LAMMPS, and an anneal on PET-MAD-S 1.6, 6 runs (100 atoms): 4,169 to 6,693 s each on 4 vCPUs (AMD EPYC).", "r²SCAN+rVV10 relaxation in VASP, 6 runs (100 atoms): 380 to 1,244 s each on 16 vCPUs (AMD EPYC, Intel Xeon).", "r²SCAN response to a field in VASP, 3 runs (100 atoms): 1,113 to 1,970 s each on 16 vCPUs (AMD EPYC, Intel Xeon).", "r²SCAN+rVV10 force constants in VASP, 3 runs (100 atoms): 866 to 1,360 s each on 16 vCPUs (AMD EPYC, Intel Xeon).", "r²SCAN+rVV10 elastic constants in VASP, 6 runs (100 atoms): 656 to 1,695 s each on 16 vCPUs (AMD EPYC, Intel Xeon).", "HSE06 levels in VASP, 4 runs (100 atoms): 95 to 167 s each on 16 vCPUs (AMD EPYC).", "r²SCAN optical spectrum in VASP, 4 runs (100 atoms): 370 to 1,244 s each on 16 vCPUs (AMD EPYC, Intel Xeon).", "r²SCAN response to a field in VASP, with no result: 125 s on 16 vCPUs (AMD EPYC)."]}